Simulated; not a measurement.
{"formula": "CuCd(SeO3)2", "space_group": "P2_1/c", "property": "relaxed structure and ground state", "method": {"name": "HSEsol", "program": "dft", "in_general": "The crystal is relaxed with density functional theory in a plane-wave PAW code, using HSEsol, a hybrid of PBEsol with a quarter of exact exchange at short range, with spin. DFT starts from a learned potential's guess (PET-MAD or PET-OMat) where that lies near the starting structure, and from the starting structure too where the guess goes far. A few collinear magnetic orders are tried wherever a moment survives, and the relaxation keeps the starting symmetry unless such an order lowers it. All this is at 0 K, for perfectly ordered crystals, without zero-point energy, spin–orbit coupling, a Hubbard U or long-range dispersion forces. Here r²SCAN relaxes each crystal first and searches its magnetic orders. HSEsol then relaxes it again on a coarser k-mesh, and its energy is corrected to the usual mesh by the change that r²SCAN shows between the two. In HSE06, where we tested it, that leaves an error of about 2 meV per atom in an insulator, and up to 20 in a metal. Where both functionals give a crystal no moments and a gap of over 0.15 eV, and r²SCAN shows that the coarser mesh displaces its structure, that is corrected in the same way.", "caveats": ["HSEsol keeps HSE06's screening length, which HSE06's authors chose partly by its agreement with 13 solids' measured band gaps, and this crystal may have been among them."]}, "structure": {"cell": {"a": 7.427, "b": 10.432, "c": 7.209, "beta": 94.13}, "sites": [["Cu", "4e", 0.1832, 0.0832, 0.477], ["Cd", "4e", 0.2402, 0.0456, 0.0169], ["Se", "4e", 0.0668, 0.7222, 0.7459], ["Se", "4e", 0.4441, 0.6047, 0.1951], ["O", "4e", 0.0426, 0.6248, 0.9295], ["O", "4e", 0.0432, 0.6145, 0.5702], ["O", "4e", 0.1388, 0.2063, 0.2752], ["O", "4e", 0.2854, 0.0125, 0.7113], ["O", "4e", 0.3684, 0.0132, 0.334], ["O", "4e", 0.4846, 0.6338, 0.4223]], "relaxed_in": "HSEsol", "starting_structure": "a measured one from the Crystallography Open Database", "before_relaxation": {"space_group": "P2_1/c", "cell": {"a": 7.515, "b": 10.394, "c": 7.257, "beta": 94.4}, "sites": [["Cu", "4e", 0.1835, 0.0819, 0.4769], ["Cd", "4e", 0.2396, 0.0497, 0.0134], ["Se", "4e", 0.0676, 0.7201, 0.7462], ["Se", "4e", 0.4468, 0.6071, 0.1975], ["O", "4e", 0.0433, 0.6198, 0.9278], ["O", "4e", 0.0477, 0.6139, 0.5687], ["O", "4e", 0.139, 0.2109, 0.2787], ["O", "4e", 0.2882, 0.011, 0.7123], ["O", "4e", 0.3685, 0.0144, 0.3305], ["O", "4e", 0.4866, 0.6382, 0.424]]}}, "values": {"volume_Å3_per_atom": 13.93, "density_g_per_cm3": 5.13, "formation_energy_eV_per_atom": -0.939, "band_gap_eV": 3.92, "least_direct_gap_eV": 3.92, "magnetic_order": "antiferromagnetic", "net_spin_moment_μB_per_formula_unit": 0.0, "largest_atomic_spin_moment_μB": 0.74}, "measured": ["Measured at an unlisted temperature: a = 7.515 Å, b = 10.394 Å, c = 7.257 Å and β = 94.40° (Cao et al., Dalton Transactions, 2015; COD 7035127). The relaxed volume is 1.4% smaller. In the measured cell, the relaxed fractional coordinates put every atom within 0.06 Å of its measured place."], "notes_on_the_results": {"notes": ["Relaxed CuCd(SeO₃)₂: space group P2_1/c, 40 atoms in the primitive cell, 13.93 Å³ per atom, 5.13 g/cm³", "Neighbours: Cu has 5 O (4 at 1.90 to 1.95 and 1 at 2.42 Å). Cd has 7 O at 2.26 to 2.73 Å [1 more O at 3.18 Å]. Se1 and Se2 have 3 O at 1.67 to 1.71 Å [SeO₃ trigonal pyramid]. O1 has 1 Se at 1.69 Å and 2 Cu at 1.90 and 2.42 Å. O2 has 1 Se at 1.69 Å and 2 Cd at 2.27 Å. O3 and O5 have 1 Se at 1.70 to 1.71 Å, 1 Cu at 1.92 to 1.95 Å (Se–O–Cu 117 to 118°) and 1 Cd at 2.44 to 2.65 Å. O4 has 1 Se at 1.71 Å, 1 Cu at 1.95 Å (Se–O–Cu 116°) and 1 Cd at 2.28 Å. O6 has 1 Se at 1.67 Å and 2 Cd at 2.26 and 2.73 Å. The shortest Cu–Cu distance is 3.26 Å, Cu–Cd 3.40 Å and Cd–Cd 3.68 Å.", "Formation energy: −0.939 eV per atom, from fcc Cu (space group Fm-3m), hcp Cd (space group P6_3/mmc), trigonal Se (space group P3_121) and O₂ molecules.", "Magnetism: undecided, since HSEsol can't rank its best parallel and opposed orders. The results here are for the one that is antiferromagnetic, with no net moment. Spins are parallel out to 3.26 Å, and opposed in 1/3 of the Cu–Cu pairs at 5.01 Å and in none at 6.64 Å. The spins form (100) layers 2.7 to 4.7 Å apart, two up and two down. The moments within atomic spheres, whose radii are about 0.4 of each atom's shortest bond and so grow with it, are Cu ±0.74, O1 ±0.06, O3 ±0.06, O4 ±0.05, O5 ±0.06 μB. r²SCAN searched the magnetic orders from 14 collinear starts, and its best with opposed spins was then relaxed in HSEsol, as were parallel spins. In HSEsol it lies 0.5 meV per Cu below them, which is too little to rank them. The order that can't be ranked against this one has a net moment. In r²SCAN itself, the best order with opposed spins lies 1.2 meV per Cu below parallel spins.", "r²SCAN had relaxed the crystal to 14.30 Å³ per atom.", "Band gap (HSEsol): 3.92 eV, direct. That is in the zone of the magnetic cell, which is twice as large as the crystal's primitive cell and folds its bands. On this structure r²SCAN's gap is 1.78 eV, and direct."]}, "run_times": {"this_calculation": ["The learned potential PET-MAD, first guess at the structure, which DFT may not use (40 atoms): 17 s on 4 vCPUs (AMD EPYC).", "r²SCAN single point, 21 runs (spin-polarised): from 9 s (40 atoms, 12 k-points, light settings) to 96 s (40 atoms, 84 k-points) on 16 vCPUs, summing to 10 min.", "r²SCAN single point, 3 runs: from 24 s (80 atoms, 2 k-points, spin-polarised) to 58 s (40 atoms, 12 k-points, light settings) on 4 vCPUs, summing to 1.8 min.", "r²SCAN relaxation (40 atoms, 24 k-points, spin-polarised, 7 steps): 67 s on 16 vCPUs (Intel Xeon).", "HSEsol single point, 2 runs (80 atoms, 2 k-points, spin-polarised): 12 to 16 min each on 32 vCPUs.", "HSEsol single point, 2 runs (40 atoms, 4 k-points, spin-polarised): 4.1 to 5.1 min each on 16 vCPUs (AMD EPYC).", "PBEsol+U single point, 2 runs (80 atoms, 4 k-points, spin-polarised): 13 to 15 s each on 16 vCPUs (AMD EPYC).", "PBEsol+U single point, 2 runs (40 atoms, 4 k-points, spin-polarised): 21 to 23 s each on 4 vCPUs (AMD EPYC).", "PBEsol+U search for the lowest filling of the orbitals (80 atoms, 4 k-points, spin-polarised, light settings): 45 s on 16 vCPUs (AMD EPYC).", "PBEsol+U search for the lowest filling of the orbitals (40 atoms, 4 k-points, spin-polarised, light settings): 5.2 min on 4 vCPUs (AMD EPYC).", "HSEsol relaxation (80 atoms, 2 k-points, spin-polarised, 8 steps): 45 min on 32 vCPUs (AMD EPYC).", "HSEsol relaxation (40 atoms, 4 k-points, spin-polarised, 8 steps): 71 min on 16 vCPUs (AMD EPYC).", "r²SCAN single point with band energies, 2 runs (80 atoms, 40 k-points, spin-polarised): 2.4 min (bands at 16 k-points) and 3.2 min (bands at 32 k-points) on 16 vCPUs.", "HSEsol single point with band energies (80 atoms, 4 k-points, bands at 2 k-points, spin-polarised): 8.7 h on 32 vCPUs (Intel Xeon).", "Together these used 343 vCPU-hours."]}}